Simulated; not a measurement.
{"material": "amorphous Ga₀.₉Nb₀.₁O₁.₆ on Si", "family": "amorphous insulators on silicon, germanium and other cubic channels", "design": {"channel": "Si", "host": "Ga", "guest": "Nb", "share": 0.1, "nitrogen": 0}, "what": "one periodic stack of amorphous Ga₀.₉Nb₀.₁O₁.₆ and Si(001), with two interfaces", "formula": "Ga45Nb5O96Si88", "method": "A stack is periodic, with two abrupt interfaces on Si(001), and has no native oxide, interlayer, hydrogen or fixed charge. The insulator has just enough extra anions to take the electrons of the faces' cut bonds. The insulator was melted and quenched between the faces by the learned potential PET-MAD, with every mass set to 25 u, under restraints that keep the channel whole, its back bonds free of anions, the anions apart and the film unpolarised. Then r²SCAN relaxed it for up to about eight steps at one k-point, with the channel's inner planes held, and lined up the two sides by the potentials at their atoms. The insulator's edges are medians over 6 cells of the glass alone, which PET-MAD quenched and r²SCAN relaxed. They are from PBE0 with 1/ε∞ of exact exchange, in one snapshot of PET-MAD's zero-point and 300 K vibrations. The channel's edges are HSE06's at r²SCAN's lattice, with the valence edge raised as spin–orbit coupling raises r²SCAN's. The code is our DFT code, but for the channel's lattice and spin–orbit shift and the glass's ε∞, which are VASP's.", "check_against_measurements": {"summary": "This method failed its check, against internal photoemission from one group on 12 channels and photoemission from seven groups on silicon. Between channels, a change in the insulator's conduction edge over the channel's valence edge was 0.68 eV off (root mean square), where 0.5 was allowed and predicting no change gives 0.70. A change of insulator was 0.69 eV off for electrons, against 0.64, and 0.87 for holes, against 0.92. Without silica, both were about twice as far off as predicting no change. Against internal photoemission, the conduction edges of insulators other than silica lay 0.5 eV too low on silicon, on average, and 0.5 eV too high on germanium. Barriers for holes were 0.7 eV too high on average, and Al₂O₃'s and HfO₂'s on silicon 0.9 to 2.3 eV too high. Nine of the alloy channels weren't compared, SiGe among them. The channel's gap, which the barrier for electrons subtracts, is unchecked, as are the density, the permittivity and the bonds.", "properties": {}}, "caveats": ["The potential feels no long-range field, and it sets where the ions near the interface end up, and so the interface's dipole. Melting eight pairs again in r²SCAN moved their mean barriers by up to 0.7 eV, and the standard errors leave that out.", "A stack has a gap if r²SCAN gives it over 0.3 eV at its one k-point. The others are averaged in, and the mean is unsound if they are the majority.", "By our own rule, a cell is partly crystallised if its cations' strongest Bragg peak is over half a perfect crystal's. Glassy ones have 0.15 to 0.4 of it, and some lie between.", "The hybrid's gaps of these glasses can miss those of real films by about 2 eV either way. Silica's is 9.9 eV against a measured 8.9 (Afanas'ev and Stesmans, 2000)."], "this_stack": {"electron_barrier_ev": null, "hole_barrier_ev": null, "r2scan_gap_at_one_k_point_ev": 0.072}, "mean_of_all_stacks": {"electron_barrier_ev": null, "hole_barrier_ev": null, "percent_with_a_gap": 10.0}, "partly_crystallised": false, "strongest_bragg_peak_of_the_cations": 0.189, "mean_atom_of_the_channel_faces": {"bonds_to_insulator_anions": 2.0, "bonds_to_insulator_cations": 0.0, "bonds_along_the_face": 0.0, "share_with_under_four_bonds": 0.0}, "largest_force_left_ev_angstrom": 0.114, "quench_ps": 14.7, "structure_from_learned_potential": {"lattice_angstrom": [[10.88, 0.0, 0.0], [0.0, 10.88, 0.0], [0.0, 0.0, 31.356]], "sites_fractional": [["Si", 0.9833, 0.9672, 0.4431], ["Si", 0.2829, 0.28, 0.4381], ["Si", 0.9781, 0.4822, 0.4405], ["Si", 0.2683, 0.7581, 0.4339], ["Si", 0.4786, 0.966, 0.4356], ["Si", 0.7712, 0.2707, 0.4355], ["Si", 0.4873, 0.4882, 0.4208], ["Si", 0.7521, 0.7811, 0.4397], ["Si", 0.1257, 0.377, 0.3956], ["Si", 0.3756, 0.1233, 0.3953], ["Si", 0.1227, 0.8713, 0.3939], ["Si", 0.3695, 0.6289, 0.3844], ["Si", 0.6337, 0.3687, 0.387], ["Si", 0.8815, 0.1198, 0.3966], ["Si", 0.6239, 0.8771, 0.3892], ["Si", 0.8678, 0.6281, 0.3976], ["Si", 0.002, 0.2483, 0.3505], ["Si", 0.2475, 0.0007, 0.3498], ["Si", 0.9968, 0.7472, 0.35], ["Si", 0.2429, 0.4971, 0.3466], ["Si", 0.4993, 0.2436, 0.3478], ["Si", 0.7533, 0.0048, 0.3486], ["Si", 0.5026, 0.7517, 0.3453], ["Si", 0.7539, 0.5047, 0.3477], ["Si", 0.125, 0.125, 0.3036], ["Si", 0.375, 0.375, 0.3036], ["Si", 0.125, 0.625, 0.3036], ["Si", 0.375, 0.875, 0.3036], ["Si", 0.625, 0.125, 0.3036], ["Si", 0.875, 0.375, 0.3036], ["Si", 0.625, 0.625, 0.3036], ["Si", 0.875, 0.875, 0.3036], ["Si", 0.0, 0.0, 0.2602], ["Si", 0.25, 0.25, 0.2602], ["Si", 0.0, 0.5, 0.2602], ["Si", 0.25, 0.75, 0.2602], ["Si", 0.5, 0.0, 0.2602], ["Si", 0.75, 0.25, 0.2602], ["Si", 0.5, 0.5, 0.2602], ["Si", 0.75, 0.75, 0.2602], ["Si", 0.125, 0.375, 0.2169], ["Si", 0.375, 0.125, 0.2169], ["Si", 0.125, 0.875, 0.2169], ["Si", 0.375, 0.625, 0.2169], ["Si", 0.625, 0.375, 0.2169], ["Si", 0.875, 0.125, 0.2169], ["Si", 0.625, 0.875, 0.2169], ["Si", 0.875, 0.625, 0.2169], ["Si", 0.0, 0.25, 0.1735], ["Si", 0.25, 0.0, 0.1735], ["Si", 0.0, 0.75, 0.1735], ["Si", 0.25, 0.5, 0.1735], ["Si", 0.5, 0.25, 0.1735], ["Si", 0.75, 0.0, 0.1735], ["Si", 0.5, 0.75, 0.1735], ["Si", 0.75, 0.5, 0.1735], ["Si", 0.125, 0.125, 0.1301], ["Si", 0.375, 0.375, 0.1301], ["Si", 0.125, 0.625, 0.1301], ["Si", 0.375, 0.875, 0.1301], ["Si", 0.625, 0.125, 0.1301], ["Si", 0.875, 0.375, 0.1301], ["Si", 0.625, 0.625, 0.1301], ["Si", 0.875, 0.875, 0.1301], ["Si", 0.0007, 0.9994, 0.0873], ["Si", 0.2535, 0.2536, 0.0858], ["Si", 0.9993, 0.5007, 0.0853], ["Si", 0.2538, 0.7509, 0.0866], ["Si", 0.5001, 0.0002, 0.0852], ["Si", 0.7481, 0.2556, 0.0867], ["Si", 0.4976, 0.4994, 0.0851], ["Si", 0.7509, 0.7525, 0.0857], ["Si", 0.1331, 0.3826, 0.0419], ["Si", 0.382, 0.1331, 0.0416], ["Si", 0.1349, 0.8827, 0.0443], ["Si", 0.3772, 0.6296, 0.0411], ["Si", 0.6247, 0.3773, 0.0407], ["Si", 0.8818, 0.1345, 0.0462], ["Si", 0.6304, 0.8794, 0.0408], ["Si", 0.8773, 0.6304, 0.0414], ["Si", 0.0252, 0.2371, 0.0018], ["Si", 0.235, 0.032, 0.9998], ["Si", 0.0285, 0.7421, 0.0017], ["Si", 0.2309, 0.5307, 0.9959], ["Si", 0.5296, 0.2279, 0.9947], ["Si", 0.7453, 0.0301, 0.0019], ["Si", 0.5219, 0.7355, 0.9976], ["Si", 0.7282, 0.5261, 0.9989], ["O", 0.4161, 0.8567, 0.5423], ["Ga", 0.67, 0.3214, 0.5255], ["O", 0.4468, 0.7742, 0.6197], ["Ga", 0.4217, 0.7027, 0.7687], ["O", 0.0014, 0.9722, 0.6794], ["O", 0.6542, 0.692, 0.734], ["Ga", 0.9663, 0.1851, 0.7841], ["Ga", 0.0957, 0.3726, 0.5968], ["O", 0.3017, 0.358, 0.7823], ["O", 0.8963, 0.2249, 0.6487], ["O", 0.325, 0.16, 0.8792], ["O", 0.4054, 0.6223, 0.8758], ["O", 0.6946, 0.2354, 0.5764], ["O", 0.388, 0.3882, 0.4395], ["O", 0.5099, 0.3678, 0.5268], ["O", 0.8689, 0.8715, 0.4516], ["O", 0.7523, 0.0364, 0.6345], ["O", 0.2561, 0.8747, 0.6485], ["O", 0.1196, 0.8602, 0.8145], ["Ga", 0.2857, 0.1244, 0.5949], ["O", 0.4281, 0.1763, 0.7259], ["O", 0.2074, 0.4038, 0.8598], ["O", 0.278, 0.6552, 0.7959], ["O", 0.3309, 0.8731, 0.8732], ["Ga", 0.1647, 0.9866, 0.7818], ["O", 0.25, 0.9645, 0.7304], ["O", 0.9693, 0.293, 0.9589], ["O", 0.9566, 0.7546, 0.7397], ["O", 0.6006, 0.8451, 0.8701], ["O", 0.6724, 0.5954, 0.8589], ["Ga", 0.2615, 0.5324, 0.8945], ["O", 0.7507, 0.4717, 0.5316], ["Ga", 0.9327, 0.5957, 0.77], ["Ga", 0.6798, 0.191, 0.7646], ["O", 0.4852, 0.2687, 0.948], ["O", 0.2477, 0.1394, 0.6552], ["Ga", 0.7411, 0.742, 0.8485], ["O", 0.7851, 0.5031, 0.7774], ["O", 0.0911, 0.5237, 0.5679], ["O", 0.8368, 0.0166, 0.8727], ["O", 0.9526, 0.3236, 0.5671], ["O", 0.991, 0.8165, 0.9592], ["O", 0.2131, 0.5245, 0.7182], ["Ga", 0.4381, 0.3302, 0.7499], ["O", 0.7086, 0.7789, 0.5677], ["O", 0.0835, 0.9922, 0.9009], ["O", 0.6458, 0.9897, 0.5632], ["Ga", 0.4228, 0.1452, 0.669], ["Ga", 0.4772, 0.5273, 0.5109], ["O", 0.4184, 0.167, 0.56], ["Ga", 0.8334, 0.0545, 0.6854], ["O", 0.4501, 0.0325, 0.6263], ["O", 0.0436, 0.9989, 0.489], ["O", 0.153, 0.6669, 0.8786], ["O", 0.5384, 0.6369, 0.5502], ["Ga", 0.7115, 0.6014, 0.5714], ["O", 0.8812, 0.5987, 0.5815], ["Ga", 0.9244, 0.4781, 0.5398], ["O", 0.8241, 0.9962, 0.959], ["Ga", 0.2988, 0.8465, 0.5881], ["Ga", 0.4667, 0.6141, 0.6043], ["O", 0.5322, 0.2532, 0.6423], ["O", 0.1888, 0.7288, 0.5668], ["Ga", 0.1735, 0.9973, 0.6776], ["O", 0.2975, 0.9903, 0.9557], ["O", 0.7255, 0.425, 0.694], ["Ga", 0.2592, 0.246, 0.8305], ["Nb", 0.8951, 0.3412, 0.6935], ["O", 0.6719, 0.7691, 0.4836], ["Ga", 0.8914, 0.8839, 0.7733], ["O", 0.0503, 0.4954, 0.7988], ["O", 0.5079, 0.9433, 0.7078], ["O", 0.8758, 0.3737, 0.4481], ["O", 0.9025, 0.6927, 0.8185], ["O", 0.9971, 0.0228, 0.7713], ["Ga", 0.413, 0.0206, 0.7571], ["O", 0.598, 0.3384, 0.7679], ["Ga", 0.2322, 0.7676, 0.8404], ["Ga", 0.984, 0.6597, 0.87], ["O", 0.4826, 0.45, 0.7056], ["O", 0.0153, 0.5218, 0.4902], ["O", 0.4674, 0.7836, 0.9533], ["Ga", 0.2101, 0.5027, 0.7798], ["Nb", 0.804, 0.906, 0.5959], ["O", 0.1229, 0.6328, 0.987], ["Ga", 0.6301, 0.8688, 0.7451], ["O", 0.7382, 0.8689, 0.8036], ["O", 0.6151, 0.5324, 0.6196], ["Ga", 0.482, 0.2339, 0.8916], ["O", 0.5805, 0.0598, 0.7825], ["Ga", 0.2548, 0.0115, 0.9007], ["O", 0.8751, 0.3072, 0.8752], ["Ga", 0.0476, 0.9737, 0.5459], ["Nb", 0.65, 0.524, 0.7461], ["Ga", 0.5613, 0.1273, 0.5915], ["O", 0.6374, 0.1248, 0.9868], ["O", 0.7758, 0.1923, 0.7157], ["O", 0.9813, 0.5024, 0.8911], ["O", 0.3466, 0.5267, 0.6311], ["Ga", 0.0337, 0.3875, 0.8496], ["O", 0.8703, 0.7764, 0.8904], ["Nb", 0.5762, 0.864, 0.5268], ["Ga", 0.4136, 0.8462, 0.6716], ["O", 0.5489, 0.9832, 0.4814], ["Ga", 0.855, 0.2008, 0.591], ["O", 0.807, 0.1853, 0.8036], ["O", 0.2784, 0.488, 0.9495], ["O", 0.6153, 0.1324, 0.8687], ["O", 0.2156, 0.6884, 0.475], ["Ga", 0.8863, 0.3974, 0.9253], ["O", 0.1235, 0.129, 0.9884], ["O", 0.0799, 0.2366, 0.8236], ["O", 0.4751, 0.3667, 0.8567], ["O", 0.5439, 0.5639, 0.4606], ["O", 0.4804, 0.8539, 0.7833], ["O", 0.5103, 0.5604, 0.7862], ["O", 0.0436, 0.4061, 0.6524], ["Ga", 0.3438, 0.3081, 0.5334], ["O", 0.3723, 0.8625, 0.4458], ["O", 0.2243, 0.2819, 0.5795], ["O", 0.9089, 0.0524, 0.5709], ["O", 0.2926, 0.0926, 0.7978], ["O", 0.1981, 0.9917, 0.5732], ["Ga", 0.7839, 0.1733, 0.8632], ["O", 0.9669, 0.8401, 0.5734], ["O", 0.8269, 0.8072, 0.6437], ["O", 0.7678, 0.4733, 0.9531], ["Ga", 0.5903, 0.4024, 0.6562], ["Ga", 0.0797, 0.5474, 0.6822], ["O", 0.0564, 0.6918, 0.6528], ["O", 0.6259, 0.631, 0.9878], ["Ga", 0.5289, 0.5217, 0.8489], ["Ga", 0.3551, 0.5567, 0.6869], ["O", 0.7108, 0.2283, 0.4801], ["Ga", 0.9529, 0.8034, 0.6827], ["O", 0.2579, 0.2469, 0.4872], ["O", 0.3997, 0.7058, 0.7095], ["Ga", 0.4615, 0.7789, 0.8965], ["Nb", 0.9296, 0.9315, 0.9161], ["O", 0.7834, 0.935, 0.7262], ["O", 0.3176, 0.4911, 0.5267], ["Ga", 0.0313, 0.6858, 0.5921], ["Ga", 0.191, 0.6013, 0.524], ["O", 0.9924, 0.2779, 0.7356], ["Ga", 0.6197, 0.9812, 0.8357], ["O", 0.9436, 0.5164, 0.7149]]}, "structure_after_r2scan": {"lattice_angstrom": [[10.88, 0.0, 0.0], [0.0, 10.88, 0.0], [0.0, 0.0, 31.356]], "sites_fractional": [["Si", 0.9777, 0.9638, 0.4415], ["Si", 0.279, 0.2746, 0.4364], ["Si", 0.9731, 0.4789, 0.4394], ["Si", 0.2662, 0.7514, 0.4329], ["Si", 0.4715, 0.9627, 0.4339], ["Si", 0.7689, 0.2679, 0.4348], ["Si", 0.4843, 0.4829, 0.4205], ["Si", 0.7474, 0.7791, 0.4381], ["Si", 0.1229, 0.3755, 0.3955], ["Si", 0.3722, 0.1209, 0.3942], ["Si", 0.12, 0.8676, 0.3941], ["Si", 0.3694, 0.6251, 0.384], ["Si", 0.6321, 0.3665, 0.3869], ["Si", 0.8797, 0.1184, 0.3963], ["Si", 0.6204, 0.8766, 0.3885], ["Si", 0.8639, 0.6261, 0.3975], ["Si", 0.0001, 0.2473, 0.35], ["Si", 0.245, 0.9971, 0.3494], ["Si", 0.9946, 0.7451, 0.3498], ["Si", 0.2414, 0.495, 0.3463], ["Si", 0.4978, 0.2422, 0.3474], ["Si", 0.7518, 0.0035, 0.3483], ["Si", 0.5007, 0.7497, 0.345], ["Si", 0.752, 0.5025, 0.3475], ["Si", 0.125, 0.125, 0.3036], ["Si", 0.375, 0.375, 0.3036], ["Si", 0.125, 0.625, 0.3036], ["Si", 0.375, 0.875, 0.3036], ["Si", 0.625, 0.125, 0.3036], ["Si", 0.875, 0.375, 0.3036], ["Si", 0.625, 0.625, 0.3036], ["Si", 0.875, 0.875, 0.3036], ["Si", 0.0, 0.0, 0.2602], ["Si", 0.25, 0.25, 0.2602], ["Si", 0.0, 0.5, 0.2602], ["Si", 0.25, 0.75, 0.2602], ["Si", 0.5, 0.0, 0.2602], ["Si", 0.75, 0.25, 0.2602], ["Si", 0.5, 0.5, 0.2602], ["Si", 0.75, 0.75, 0.2602], ["Si", 0.125, 0.375, 0.2169], ["Si", 0.375, 0.125, 0.2169], ["Si", 0.125, 0.875, 0.2169], ["Si", 0.375, 0.625, 0.2169], ["Si", 0.625, 0.375, 0.2169], ["Si", 0.875, 0.125, 0.2169], ["Si", 0.625, 0.875, 0.2169], ["Si", 0.875, 0.625, 0.2169], ["Si", 0.0, 0.25, 0.1735], ["Si", 0.25, 0.0, 0.1735], ["Si", 0.0, 0.75, 0.1735], ["Si", 0.25, 0.5, 0.1735], ["Si", 0.5, 0.25, 0.1735], ["Si", 0.75, 0.0, 0.1735], ["Si", 0.5, 0.75, 0.1735], ["Si", 0.75, 0.5, 0.1735], ["Si", 0.125, 0.125, 0.1301], ["Si", 0.375, 0.375, 0.1301], ["Si", 0.125, 0.625, 0.1301], ["Si", 0.375, 0.875, 0.1301], ["Si", 0.625, 0.125, 0.1301], ["Si", 0.875, 0.375, 0.1301], ["Si", 0.625, 0.625, 0.1301], ["Si", 0.875, 0.875, 0.1301], ["Si", 0.0001, 0.9993, 0.0871], ["Si", 0.2543, 0.2523, 0.0859], ["Si", 0.9997, 0.5003, 0.0855], ["Si", 0.2529, 0.7504, 0.0863], ["Si", 0.5011, 0.9989, 0.0852], ["Si", 0.748, 0.2544, 0.0865], ["Si", 0.4968, 0.4993, 0.0852], ["Si", 0.7508, 0.7517, 0.0855], ["Si", 0.1331, 0.3816, 0.0421], ["Si", 0.3805, 0.1287, 0.0413], ["Si", 0.1313, 0.8802, 0.0437], ["Si", 0.3755, 0.6283, 0.0405], ["Si", 0.6218, 0.3751, 0.0406], ["Si", 0.8808, 0.133, 0.0453], ["Si", 0.6296, 0.8775, 0.04], ["Si", 0.875, 0.6268, 0.0409], ["Si", 0.0265, 0.2359, 0.0024], ["Si", 0.232, 0.0279, 0.0001], ["Si", 0.025, 0.7383, 0.0019], ["Si", 0.2281, 0.5294, 0.996], ["Si", 0.5266, 0.2253, 0.9953], ["Si", 0.7429, 0.0296, 0.0016], ["Si", 0.5216, 0.7322, 0.9977], ["Si", 0.7253, 0.5222, 0.999], ["O", 0.4062, 0.8449, 0.5415], ["Ga", 0.6554, 0.307, 0.5238], ["O", 0.4307, 0.7517, 0.6174], ["Ga", 0.4102, 0.688, 0.7651], ["O", 0.9921, 0.9552, 0.6781], ["O", 0.6467, 0.6757, 0.7343], ["Ga", 0.9606, 0.1697, 0.7836], ["Ga", 0.0786, 0.3588, 0.5947], ["O", 0.294, 0.3419, 0.7812], ["O", 0.8798, 0.2134, 0.6463], ["O", 0.3177, 0.1502, 0.8788], ["O", 0.3966, 0.6188, 0.8739], ["O", 0.6798, 0.221, 0.575], ["O", 0.3839, 0.3837, 0.4401], ["O", 0.4943, 0.3494, 0.5259], ["O", 0.8625, 0.8697, 0.4513], ["O", 0.7397, 0.0195, 0.6338], ["O", 0.2501, 0.8608, 0.6469], ["O", 0.119, 0.8418, 0.8137], ["Ga", 0.2608, 0.1113, 0.5937], ["O", 0.4227, 0.1563, 0.7263], ["O", 0.2002, 0.3924, 0.8594], ["O", 0.2698, 0.6383, 0.7939], ["O", 0.3238, 0.8643, 0.8737], ["Ga", 0.1581, 0.9702, 0.7814], ["O", 0.2406, 0.9512, 0.7298], ["O", 0.9767, 0.2932, 0.9585], ["O", 0.9484, 0.7355, 0.738], ["O", 0.5986, 0.8334, 0.8696], ["O", 0.665, 0.5801, 0.8568], ["Ga", 0.2558, 0.5211, 0.8942], ["O", 0.7363, 0.457, 0.5302], ["Ga", 0.9246, 0.5774, 0.7689], ["Ga", 0.6729, 0.1752, 0.7652], ["O", 0.4782, 0.2645, 0.9485], ["O", 0.2426, 0.1207, 0.6539], ["Ga", 0.7342, 0.7263, 0.8476], ["O", 0.777, 0.4858, 0.7759], ["O", 0.0763, 0.5091, 0.5674], ["O", 0.8104, 0.0039, 0.8682], ["O", 0.9367, 0.3106, 0.5645], ["O", 0.9839, 0.8133, 0.9582], ["O", 0.2033, 0.5095, 0.7167], ["Ga", 0.4298, 0.3128, 0.7487], ["O", 0.6908, 0.7654, 0.5672], ["O", 0.0704, 0.9858, 0.8982], ["O", 0.6354, 0.9786, 0.5623], ["Ga", 0.4153, 0.1267, 0.6692], ["Ga", 0.4576, 0.5087, 0.5089], ["O", 0.4032, 0.1495, 0.5645], ["Ga", 0.8209, 0.0364, 0.6847], ["O", 0.4586, 0.0046, 0.6317], ["O", 0.0371, 0.993, 0.4882], ["O", 0.1491, 0.6548, 0.8773], ["O", 0.5231, 0.6116, 0.5496], ["Ga", 0.6944, 0.5869, 0.5694], ["O", 0.8654, 0.5852, 0.5795], ["Ga", 0.9094, 0.4659, 0.5375], ["O", 0.8174, 0.9954, 0.9564], ["Ga", 0.2853, 0.8272, 0.5859], ["Ga", 0.4513, 0.5917, 0.6026], ["O", 0.5211, 0.2362, 0.6421], ["O", 0.1736, 0.7131, 0.5642], ["Ga", 0.1651, 0.9782, 0.6772], ["O", 0.2892, 0.9829, 0.9551], ["O", 0.7157, 0.4084, 0.693], ["Ga", 0.2522, 0.2327, 0.8301], ["Nb", 0.8846, 0.3232, 0.6926], ["O", 0.6646, 0.7663, 0.4822], ["Ga", 0.8856, 0.8649, 0.7717], ["O", 0.0428, 0.4773, 0.7971], ["O", 0.5034, 0.9242, 0.7097], ["O", 0.872, 0.3709, 0.4502], ["O", 0.8968, 0.6754, 0.8172], ["O", 0.9887, 0.0055, 0.7725], ["Ga", 0.4085, 0.0008, 0.7587], ["O", 0.5884, 0.3217, 0.7678], ["Ga", 0.235, 0.7524, 0.8399], ["Ga", 0.9814, 0.6513, 0.8684], ["O", 0.4719, 0.4335, 0.7046], ["O", 0.01, 0.5191, 0.4902], ["O", 0.4662, 0.7801, 0.9529], ["Ga", 0.2024, 0.4867, 0.7783], ["Nb", 0.7902, 0.8888, 0.5948], ["O", 0.1198, 0.6314, 0.9853], ["Ga", 0.6235, 0.8547, 0.7481], ["O", 0.734, 0.848, 0.8017], ["O", 0.6025, 0.5167, 0.6195], ["Ga", 0.4731, 0.2284, 0.8925], ["O", 0.5846, 0.0387, 0.7848], ["Ga", 0.245, 0.0023, 0.9005], ["O", 0.8761, 0.2967, 0.8772], ["Ga", 0.0318, 0.9585, 0.5441], ["Nb", 0.6403, 0.5085, 0.7455], ["Ga", 0.5517, 0.1093, 0.5932], ["O", 0.6371, 0.1255, 0.9855], ["O", 0.7661, 0.1743, 0.7153], ["O", 0.9751, 0.4952, 0.8898], ["O", 0.3323, 0.5054, 0.6302], ["Ga", 0.0277, 0.3758, 0.8496], ["O", 0.8652, 0.7672, 0.8882], ["Nb", 0.5644, 0.8601, 0.5236], ["Ga", 0.4158, 0.8416, 0.6669], ["O", 0.5385, 0.9829, 0.4809], ["Ga", 0.8406, 0.1873, 0.5885], ["O", 0.8027, 0.1841, 0.8036], ["O", 0.2744, 0.4833, 0.9493], ["O", 0.609, 0.1355, 0.8691], ["O", 0.2165, 0.6771, 0.4739], ["Ga", 0.8861, 0.3936, 0.9266], ["O", 0.1226, 0.1267, 0.9883], ["O", 0.0739, 0.2242, 0.8227], ["O", 0.4607, 0.3618, 0.8577], ["O", 0.5371, 0.5543, 0.4621], ["O", 0.4653, 0.8363, 0.7832], ["O", 0.5004, 0.5468, 0.7849], ["O", 0.0321, 0.3885, 0.6508], ["Ga", 0.3311, 0.29, 0.5328], ["O", 0.37, 0.8558, 0.4458], ["O", 0.2028, 0.264, 0.5763], ["O", 0.896, 0.0372, 0.5706], ["O", 0.2855, 0.0764, 0.7977], ["O", 0.182, 0.9743, 0.5726], ["Ga", 0.7778, 0.1719, 0.8636], ["O", 0.9519, 0.8235, 0.5711], ["O", 0.8164, 0.7908, 0.6424], ["O", 0.7641, 0.4667, 0.9531], ["Ga", 0.5803, 0.3858, 0.6556], ["Ga", 0.0699, 0.5296, 0.6805], ["O", 0.042, 0.6733, 0.6509], ["O", 0.6255, 0.6285, 0.9864], ["Ga", 0.5174, 0.514, 0.8475], ["Ga", 0.3454, 0.5434, 0.6855], ["O", 0.7059, 0.2194, 0.4786], ["Ga", 0.942, 0.7866, 0.6813], ["O", 0.2532, 0.2328, 0.4851], ["O", 0.393, 0.6927, 0.7062], ["Ga", 0.4571, 0.7743, 0.8964], ["Nb", 0.9206, 0.9209, 0.9157], ["O", 0.7772, 0.9157, 0.7251], ["O", 0.2999, 0.4736, 0.5265], ["Ga", 0.0174, 0.6696, 0.5902], ["Ga", 0.1732, 0.5847, 0.5203], ["O", 0.9845, 0.2552, 0.7333], ["Ga", 0.6427, 0.9763, 0.8414], ["O", 0.935, 0.4962, 0.7138]]}, "definitions": "The barrier for holes is the channel's valence edge less the insulator's, and that for electrons is the insulator's conduction edge less the channel's. By our own rule, the glass's valence edge passes over one filled level for every 20 anions, which in oxides usually puts it 0.2 to 0.7 eV under the highest, and with nitrogen can put it further. Its conduction edge passes over up to as many empty levels that are spread over fewer than ten atoms.", "notes_on_the_results": {"why_null": "Most of this design's stacks have no gap, so charge can cross their interfaces and pin the line-up. The mean barriers are left null, as are those of each stack with no gap."}, "run_times": ["r²SCAN and HSE06 on the channel's crystal in our DFT code (8 atoms): 26 s on 16 vCPUs (Intel Xeon).", "melt, quench and vibrations of the glass with PET-MAD, 6 runs (120 atoms): 2,551 to 3,313 s each on 4 vCPUs (AMD EPYC).", "r²SCAN relaxation of the glass in our DFT code, 6 runs (120 atoms): 232 to 789 s each on 16 vCPUs (AMD EPYC, Intel Xeon).", "levels of the glass in our DFT code, once with HSE06 and twice with dielectric-dependent PBE0, 6 runs (120 atoms): 422 to 808 s each on 16 vCPUs (AMD EPYC, Intel Xeon).", "melt and quench of the insulator on the channel with PET-MAD, 10 runs (234 atoms): 780 to 1,515 s each on 16 vCPUs (AMD EPYC, Intel Xeon).", "r²SCAN relaxation of the stack in our DFT code, 10 runs (234 atoms): 126 to 270 s each on 16 vCPUs (AMD EPYC, Intel Xeon)."]}